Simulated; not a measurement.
{"formula": "Sr5In4Al", "space_group": "P4/mmm", "property": "optical response and colour of a metal", "method": {"name": "r²SCAN", "program": "dft", "known_error": "In our tests on 21 metals, its reflectance near 633 nm missed the measured one by 4 percentage points in the median, but by 19 to 28 in copper, TiN and AuAl₂, and in an earlier test by 38 in VN."}, "notes": ["The spectrum is that of independent particles, without local fields or spin–orbit coupling. The free electrons' damping isn't calculated, but taken as 0.1 eV. The transitions between bands are smeared by 0.1 eV, and their lifetimes, which would smooth peaks and dips, are left out.", "A reflectance is a flat surface's at normal incidence, and the colour is that of its mirror reflection in daylight. They and ε are means over polarisations. The film is free-standing and has that mean ε, and the sunlight is AM1.5G. The sphere is far smaller than the wavelength, and a value for a range is a mean over photon energy. The dip is the lowest clear local minimum from 390 to 750 nm, and its place is only rough.", "The lowest plasmon is taken as the first energy at which ε₁ rises through zero with an ε₂ under 2, or under 5 if that zero is sharp. The strongest peak of energy loss can lie far higher. Over 8 eV ε₁ often grazes zero, so the plasmon can be many eV wide, and another zero could have counted. Its energy hasn't been tested against measurement."], "structure": {"cell": {"a": 4.035, "c": 20.179}, "sites": [["Sr", "1a", 0, 0, 0], ["Sr", "2g", 0, 0, 0.2025], ["Sr", "2g", 0, 0, 0.4042], ["In", "2h", 0.5, 0.5, 0.101], ["In", "2h", 0.5, 0.5, 0.304], ["Al", "1d", 0.5, 0.5, 0.5]], "relaxed_in": "r²SCAN", "starting_structure": "a calculated one from the Alexandria database"}, "values": {"unscreened_plasma_energy_of_free_electrons_eV": 5.46, "least_unscreened_plasma_energy_over_polarisations_eV": 5.33, "polarisation_of_plasmon_and_onset": "none, as they are those of the mean ε", "lowest_plasmon_eV": 10.08, "interband_onset_eV": null, "reflectance_percent": {"450 nm": 64, "550 nm": 55, "633 nm": 63, "650 nm": 64}, "permittivity_at_633_nm": {"ε1": -8.0, "ε2": 10}, "dip_in_reflectance": {"wavelength_nm": 570, "reflectance_percent": 53}, "interband_ε2": {"0.5 eV": 15, "0.75 eV": 13, "1 eV": 13, "1.25 eV": 18, "1.5 eV": 17, "2 eV": 9.5, "3 eV": 5.0, "5 eV": 4.7}, "plasmonic_quality_−ε1/ε2_at_633_nm": 0.77, "colour_CIELAB": {"L*": 80, "a*": 4, "b*": -6, "C*": 7}, "sunlight_absorbed_by_an_opaque_piece_percent": 34, "daylight_through_a_10_nm_film_percent": 35, "width_of_hyperbolic_range_eV": 0.0, "absorption_of_a_small_sphere_in_water_um2_per_um3": {"400 to 700 nm": 28, "700 to 1350 nm": 7.0}, "mean_interband_ε2_from_800_to_2500_nm": 15}, "ground_state": {"method": "r²SCAN", "program": "dft", "energy_above_hull_meV_per_atom": 56, "magnetic_order": "none"}, "notes_on_the_results": {"notes": ["The free electrons' plasma energy is 5.46 eV (5.5 across c and 5.3 along c). With the transitions between bands, the lowest plasmon lies at 10.08 eV, where the mean ε₁ rises through zero and ε₂, with the free electrons' part, is 0.33.", "Up to 8 eV, the mean ε₂ of the transitions between bands has local peaks of 19 at 1.4 eV and 5.0 at 5.1 eV. It is already over 1 at 0.3 eV, the lowest energy that is looked at, so no onset is given. A clear window, in which it stays under 1 just above the plasmon, is looked for only where the plasmon lies under 5 eV.", "Between 0.5 and 5 eV, a small sphere of it in water absorbs with its most prominent peak at 3.76 eV, where its cross-section for each volume is 100 μm² per μm³ and ε is −2.3 + 3.6i. The sphere's plasmon needs ε₁ near −3.5 and a small ε₂."]}, "run_times": {"this_property": ["r²SCAN single point with independent-particle optics (10 atoms, 256 k-points, 128-point k-mesh for the optics, 170 bands, k·p interpolation between the k-points): 2.7 min on 4 vCPUs (Intel Xeon)."]}}